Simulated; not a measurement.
{"formula": "Ba12Ag6Al", "space_group": "Im-3", "property": "Bader charges", "method": {"name": "r²SCAN, with Bader's analysis of the density", "program": "our DFT code", "known_error": "In our tests on over 100 crystals, our DFT code's and VASP's mean charges of an element differed by 0.01 e in the median, and by about 0.3 e at most, in perchlorates, where our DFT code's match a calculation with all the electrons."}, "notes": ["A Bader charge is not an oxidation state: in a salt it's usually smaller, and in an alloy it also counts how the atoms share the space.", "Our own script averages the atoms' charges, and gives any maximum of the density on a bond between two like atoms of a non-metal or metalloid to those atoms.", "Electrons between the atoms, as in an electride, count as an atom's unless the density has a maximum there."], "structure": {"cell": {"a": 11.704}, "sites": [["Ba", "24g", 0, 0.1813, 0.2948], ["Ag", "12e", 0.1204, 0, 0.5], ["Al", "2a", 0, 0, 0]], "relaxed_in": "r²SCAN", "starting_structure": "a calculated one from the Alexandria database"}, "values": {"mean_charges_e": {"Ba": 0.88, "Ag": -1.24, "Al": -2.24}, "mean_basin_volumes_Å3": {"Ba": 38.8, "Ag": 41.2, "Al": 68.8}, "electrons_outside_the_atoms_per_formula_unit": 0.83}, "ground_state": {"method": "r²SCAN", "program": "our DFT code", "energy_above_hull_meV_per_atom": 35, "magnetic_order": "none"}, "notes_on_the_results": {"notes": ["The density has maxima away from the nuclei, whose 0.83 electrons per formula unit belong to no atom.", "The basins leave out 2% of the cell, where the density is under 0.001 electrons per bohr³ or belongs to no atom."]}, "run_times": {"this_property": ["Our DFT code, r²SCAN single point with Bader charges (19 atoms, 5×5×5 k-mesh): 29 s on 16 vCPUs (Intel Xeon)."]}}